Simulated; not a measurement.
{"formula": "Y4GeO8", "space_group": "Pnma", "property": "point defect", "of": {"defect": "Ce on Y's site", "site": ["Y", "4c", 0.0202, 0.25, 0.0251]}, "method": {"name": "HSE06 supercell at one k-point, with the atoms held where r²SCAN left them after a search in PBEsol, and corrected for its size", "program": "VASP 6.6.1, with our DFT code for the band gap and the permittivities, and pydefect 0.10.1 for the correction", "known_error": "Levels of a 4f shell weren't checked against measurement, but in r²SCAN Eu's lay 1.1 and 2.9 eV nearer the valence band, in two crystals, than an empirical model of spectra puts them."}, "notes": ["VASP then ran HSE06 on five of the defect's structures and on the perfect cell, with the atoms held. Those are the states that were stable in r²SCAN or might become so, with any other spin that lay lowest in PBEsol but that neither of the two could hold, and the hybrid hasn't tested any other charge. The valence-band top is the perfect cell's highest level, moved by r²SCAN's step from its k-point to the true top, and the gap of 5.0 eV is HSE06's by our DFT code.", "Where Ce has a partly filled d or f shell, its levels are less sure, since its structures and spins come from semilocal functionals, and a hybrid too can misplace such a shell. Spin–orbit coupling is left out, though it is strong in the f shell of Ce.", "Only the nearest neighbours are listed, so longer bonds may be left out.", "The remaining notes are on the crystal's structure and ground state.", "The gap in r²SCAN is typically 20 to 30% too narrow, by our tests."], "caution": "Some of these results are doubtful; see the notes after them.", "values": {"host_band_gap_eV": 5.0, "stable_charges": null, "transition_levels": [{"charges": "+1/0", "above_valence_band_eV": 3.07, "below_conduction_band_eV": 1.93}, {"charges": "0/-3", "above_valence_band_eV": null, "below_conduction_band_eV": null}]}, "structure": {"cell": {"a": 18.201, "b": 7.098, "c": 5.438}, "sites": [["Y", "4c", 0.0202, 0.25, 0.0251], ["Y", "4c", 0.2157, 0.25, 0.0289], ["Y", "8d", 0.0975, 0.0067, 0.531], ["Ge", "4c", 0.3205, 0.25, 0.491], ["O", "4c", 0.1215, 0.25, 0.2767], ["O", "4c", 0.1214, 0.25, 0.7764], ["O", "4c", 0.3356, 0.25, 0.8132], ["O", "4c", 0.4016, 0.25, 0.3114], ["O", "8d", 0.0095, 0.5258, 0.2575], ["O", "8d", 0.2261, 0.5557, 0.8645]], "relaxed_in": "r²SCAN", "starting_structure": "a guess, made by putting other elements into another crystal's structure, and relaxing or resizing it with learned potentials"}, "ground_state": {"method": "r²SCAN", "program": "our DFT code", "energy_above_hull_meV_per_atom": 0, "magnetic_order": "none"}, "notes_on_the_results": {"notes": ["Charges from +1 to −3 were calculated, in a supercell of 104 atoms whose images lie 8.9 Å apart. There, at one mean-value k-point, away from Γ, VASP relaxed 22 defect structures with PBEsol, and then, with r²SCAN, the best at each charge that the defect held. A relaxation stops, often at its first step in the second functional, once it is predicted to gain under 4 meV more in the first or 8 meV in the second, and that gain is counted. One that runs out of steps may have up to 50 meV left. The size correction (after Kumagai and Oba) uses a static permittivity of 11.3 to 15.3 by axis. Of three sites it is on the one that is lowest at a charge of +1, by 0.17 and 0.54 eV in PBEsol. Its other charges were started only there, and on another site its levels may differ.", "The study in r²SCAN has these doubts. The closed shell at a charge of −1 came out unstable beside a stable open one, from whose structure it wasn't started. So a lower form or spin of it may have been missed, and its energy and levels aren't settled. The hybrid ran only on its structures, so a level beside a charge of −1 isn't settled here either.", "As the Fermi level rises through the gap, the defect's charge seems to go from +1 to 0, then −3. (+1/0) lies 3.07 eV above the valence-band top and 1.93 eV below the conduction-band bottom. (0/−3) isn't settled, and came out 3.84 eV above the valence-band top and 1.16 eV below the conduction-band bottom. It takes more than one electron at once (negative U), and there the charge −1 lies 0.47 eV higher and −2 lies 0.93 eV higher.", "Counting from the valence-band top, the study from r²SCAN's energies, in the same gap, has (+1/0) at 3.43 eV; (0/−3) at 3.66 eV. Not all of that study's levels are settled.", "At a charge of +1, it has 7 O at 2.24 to 2.35 Å, where Y had 7 O at 2.28 to 2.34 Å. At a charge of 0, with one unpaired electron and 97% of the atoms' spin on one Ce, it has 7 O at 2.33 to 2.43 Å, where Y had 7 O at 2.28 to 2.34 Å. At a charge of −3, it has 7 O at 2.25 to 2.34 Å, where Y had 7 O at 2.28 to 2.34 Å.", "HSE06 often makes so wide a gap too narrow, by a few tenths of an eV or, in the widest, by over 2 eV, so levels may lie further from one edge or both than is given, and one just inside the true gap may be missed."]}, "run_times": {"this_property": ["Our DFT code, r²SCAN single point (52 atoms, 16 k-points): 28 s on 4 vCPUs (Intel Xeon).", "Our DFT code, HSE06 single point with band energies (52 atoms, 12 k-points, bands at 1 k-point): 2.0 min on 32 vCPUs (AMD EPYC).", "Our DFT code, r²SCAN single point with band energies (52 atoms, 24 k-points, bands at 4 k-points): 14 s on 16 vCPUs (AMD EPYC).", "Our DFT code, r²SCAN DFPT Γ-point phonons, permittivity and Born charges with their ground state (52 atoms, 16 k-points, further k-points of its own for the field's response): 5.3 min on 16 vCPUs (Intel Xeon).", "pydefect, finite-size charge corrections, 27 runs: 2 to 6 s each on 4 vCPUs, summing to 77 s.", "Its runs, timed or not, include those on the perfect crystal, and the semilocal search for the defect's structures."]}}